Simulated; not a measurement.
{"formula": "Mg8Zr", "space_group": "I4/mmm", "property": "optical response and colour of a metal", "method": {"name": "r²SCAN", "program": "dft", "known_error": "In our tests on 21 metals, its reflectance near 633 nm missed the measured one by 4 percentage points in the median, but by 19 to 28 in copper, TiN and AuAl₂, and in an earlier test by 38 in VN."}, "notes": ["The spectrum is that of independent particles, without local fields or spin–orbit coupling. The free electrons' damping isn't calculated, but taken as 0.1 eV. The transitions between bands are smeared by 0.1 eV, and their lifetimes, which would smooth peaks and dips, are left out.", "A reflectance is a flat surface's at normal incidence, and the colour is that of its mirror reflection in daylight. They and ε are means over polarisations. The film is free-standing and has that mean ε, and the sunlight is AM1.5G. The sphere is far smaller than the wavelength, and a value for a range is a mean over photon energy.", "The lowest plasmon is taken as the first energy at which ε₁ rises through zero with an ε₂ under 2, or under 5 if that zero is sharp. The strongest peak of energy loss can lie far higher. Over 8 eV ε₁ often grazes zero, so the plasmon can be many eV wide, and another zero could have counted. Its energy hasn't been tested against measurement."], "structure": {"cell": {"a": 10.61, "c": 3.56}, "sites": [["Mg", "8h", 0.3331, 0.3331, 0], ["Mg", "8i", 0.3282, 0, 0], ["Zr", "2a", 0, 0, 0]], "relaxed_in": "r²SCAN", "starting_structure": "a calculated one from the Alexandria database"}, "values": {"unscreened_plasma_energy_of_free_electrons_eV": 3.78, "least_unscreened_plasma_energy_over_polarisations_eV": 3.14, "polarisation_of_plasmon_and_onset": "along c", "lowest_plasmon_eV": 11.85, "interband_onset_eV": null, "reflectance_percent": {"450 nm": 78, "550 nm": 75, "633 nm": 72, "650 nm": 71}, "permittivity_at_633_nm": {"ε1": -18, "ε2": 33}, "interband_ε2": {"0.5 eV": 74, "0.75 eV": 62, "1 eV": 51, "1.25 eV": 52, "1.5 eV": 45, "2 eV": 32, "3 eV": 8.0, "5 eV": 1.9}, "plasmonic_quality_−ε1/ε2_at_633_nm": 0.54, "colour_CIELAB": {"L*": 89, "a*": 0, "b*": -2, "C*": 2}, "sunlight_absorbed_by_an_opaque_piece_percent": 27, "daylight_through_a_10_nm_film_percent": 14, "width_of_hyperbolic_range_eV": 0.0, "absorption_of_a_small_sphere_in_water_um2_per_um3": {"400 to 700 nm": 8.9, "700 to 1350 nm": 3.0}, "mean_interband_ε2_from_800_to_2500_nm": 55}, "ground_state": {"method": "r²SCAN", "program": "dft", "energy_above_hull_meV_per_atom": 48, "magnetic_order": "none"}, "notes_on_the_results": {"notes": ["The free electrons' plasma energy is 3.78 eV (3.1 across c and 4.8 along c). The plasmon is given for light polarised along c, where the crystal conducts best. That polarisation's ε₁ first rises through zero at 1.11 eV, but with an ε₂ of 36 that is too damped to count as a plasmon. The lowest zero that is sharp, or has little loss, is the plasmon at 11.85 eV.", "For light polarised along c, the ε₂ of the transitions between bands is already over 1 at 0.3 eV, the lowest energy that is looked at, so no onset is given. A clear window, in which it stays under 1 just above the plasmon, is looked for only where the plasmon lies under 5 eV.", "The absorption of a small sphere of it in water has no strong, clear peak between 0.5 and 5 eV, but rises to 213 μm² per μm³ by 5 eV. The sphere's plasmon needs ε₁ near −3.5 and a small ε₂.", "From 0.42 eV to 1.02 eV, ε₁ is negative for one polarisation and positive for another, and that is the widest of several such stretches. But to count as hyperbolic it has to be larger in size than ε₂ in both, and no such range is 0.05 eV wide. Within that stretch it comes nearest at 0.60 eV, where ε is 15 + 79i across c and −65 + 59i along c."]}, "run_times": {"this_property": ["r²SCAN single point with independent-particle optics (9 atoms, 375 k-points, 110 bands, k·p interpolation between the k-points): 68 s on 4 vCPUs (AMD EPYC)."]}}